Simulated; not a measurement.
{"formula": "CaAg2NpCl8", "space_group": "P2/m", "property": "electric field gradients and quadrupole couplings", "method": {"name": "r²SCAN+rVV10", "program": "dft", "known_error": "In our tests on 74 crystals, none a known magnet or with a U, 83 quadrupole couplings lay typically 10% from the measured ones, but small ones can be far off, and in four salts with nearly degenerate d orbitals Fe's Mössbauer splittings were mostly 1.6 to 3 times too large."}, "notes": ["The gradients are for atoms at rest. Vzz is the tensor's principal value of largest size. A coupling is the size of eQVzz/h, for the isotope's tabulated quadrupole moment Q (Stone, IAEA, INDC(NDS)-0833, 2021). A site's number counts its element's sites in the structure's order.", "Spin–orbit coupling is left out, which can move the gradients at and beside Np. In our tests it moved some heavy elements' by next to nothing, and Bi's in Bi₂Se₃ by over half.", "The gradients are those of the magnetic state, whose order, uneven filling of the orbitals or slight distortion can give a site a gradient or an asymmetry that the structure's symmetry forbids. Where it makes a site's atoms differ, the largest is given. An NQR line leaves out the hyperfine field of that order, which would split it.", "The remaining notes are on the crystal's structure and ground state.", "A partly filled 5f shell has several states in r²SCAN, and a calculation can end in one that is up to 0.1 eV per atom above the lowest, with another gap and another ranking of the magnetic orders.", "The ground state's moments on neptunium are the spins alone, without the orbital moments that spin–orbit coupling brings. The real moments on neptunium, and their order, may be quite different, or they may vanish.", "r²SCAN puts the filled 5f levels of neptunium too high and the empty ones too low, so the real gap may be much wider than r²SCAN's, as it was by 1.5 to 2 eV in our tests of three dioxides.", "r²SCAN+rVV10 can choose the wrong magnetic order, or give one to a crystal that really has none."], "caution": "Some of these results are doubtful; see the notes after them.", "structure": {"cell": {"a": 6.113, "b": 8.129, "c": 6.397, "beta": 92.85}, "sites": [["Ag", "2i", 0, 0.2404, 0], ["Ca", "1g", 0.5, 0, 0.5], ["Np", "1h", 0.5, 0.5, 0.5], ["Cl", "2m", 0.2421, 0, 0.1584], ["Cl", "2n", 0.2409, 0.5, 0.1642], ["Cl", "4o", 0.264, 0.2632, 0.6537]], "relaxed_in": "r²SCAN+rVV10", "starting_structure": "a calculated one from the Alexandria database"}, "values": {"sites": {"Ag": {"Vzz_1e21_V_per_m2": 5.09, "asymmetry": 0.04}, "Ca": {"Vzz_1e21_V_per_m2": -3.5, "asymmetry": 0.42, "isotope": "43Ca", "quadrupole_coupling_size_MHz": 3.46, "highest_NQR_line_MHz": 0.727}, "Np": {"Vzz_1e21_V_per_m2": null}, "Cl1": {"Vzz_1e21_V_per_m2": -6.57, "asymmetry": 0.23, "Vzz_axis": "at 84° to its shortest bond (to Ag)", "isotope": "35Cl", "quadrupole_coupling_size_MHz": 13.0, "highest_NQR_line_MHz": 6.54}, "Cl2": {"Vzz_1e21_V_per_m2": -6.37, "asymmetry": 0.84, "Vzz_axis": "at 83° to its shortest bond (to Np)", "isotope": "35Cl", "quadrupole_coupling_size_MHz": 12.6, "highest_NQR_line_MHz": 6.99}, "Cl3": {"Vzz_1e21_V_per_m2": -5.93, "asymmetry": 0.75, "Vzz_axis": "at 86° to its shortest bond (to Np)", "isotope": "35Cl", "quadrupole_coupling_size_MHz": 11.7, "highest_NQR_line_MHz": 6.38}}}, "ground_state": {"method": "r²SCAN+rVV10", "program": "dft", "energy_above_hull_meV_per_atom": 32, "magnetic_order": "antiferromagnetic", "kind_of_order_is_decided_in_this_method": false}, "notes_on_the_results": {"notes": ["In 10²¹ V/m², Vzz comes out as +9.4 (asymmetry 0.32) at Np. That isn't given as a value, since the f shell may be partly filled, and this calculation can't be relied on for which of its orbitals are filled.", "By Löwdin's projections, Cl1's p orbital along the axis of Vzz holds 1.93 electrons, and the two across it 1.84 each on average; Cl2's p orbital along the axis of Vzz holds 1.87 electrons, and the two across it 1.76 each on average; Cl3's p orbital along the axis of Vzz holds 1.86 electrons, and the two across it 1.77 each on average. These counts move charge from anions to cations, so they compare only between sites with like neighbours, and to about 0.03 electron. In our tests an imbalance of under 0.2 electron followed the gradient poorly.", "Where the asymmetry is near 1, Vzz's sign and axis say little.", "The remaining notes are on the crystal's structure and ground state.", "The crystal's relaxation began in space group P-1 with 12 atoms in the primitive cell, and ended within 0.03 Å of the higher symmetry of space group P2/m.", "The crystal's strongest bonds, judged by their lengths, formed layers before its relaxation, and now form a three-dimensional network.", "The magnetic order is undecided, since the lowest states are too close to rank with confidence.", "The gap depends on the order: in r²SCAN+rVV10 and on the same k-points, another state, with a net moment of 3.0 μB per formula unit, has a gap that is 0.10 eV narrower."]}, "run_times": {"this_property": ["r²SCAN+rVV10 single point with electric field gradients (24 atoms, 72 k-points, spin-polarised): 7.2 min on 16 vCPUs (Intel Xeon).", "r²SCAN+rVV10 single point (24 atoms, 72 k-points, spin-polarised): 8.5 min on 16 vCPUs (Intel Xeon).", "Together these used 4.2 vCPU-hours."]}}